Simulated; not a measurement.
{"material": "amorphous SiO₂/largely crystalline HfO₂ with an oxide layer of 75% Zr and 25% Pb", "family": "dipole layers between amorphous silica and largely crystalline hafnia", "design": {"dopant": "Zr", "codopant": "Pb", "share": 25}, "added_cations_1e14_per_cm2": {"Pb": 1.81, "Zr": 5.44}, "method": "Learned potentials made this structure. NEP89 quenched the two films, and PET-MAD relaxed them, and then, with every mass set to 25 u, melted the middle of the stack at 5000 K, held it at 3200 K for 4.5 ps, cooled it to 1400 K in 9 ps and then to 100 K, and relaxed it. r²SCAN at 500 eV (PAW, Γ point, dipole correction) then relaxed it for up to 12 steps, towards 0.12 eV/Å. Atoms tagged 0 stayed where the potentials put them, and those tagged 2 moved as one body. The undoped stacks' and crystalline oxides' values were calculated beforehand in the DFT code, with the same PAW files. A threshold shift is the vacuum step of a blank, which is the same stack with a layer of HfO₂, less this stack's.", "check_against_measurements": "This method missed its check: for six elements, differences between mean shifts were 0.32 V off, where 0.25 was allowed and predicting no change gives 0.44. That supports a large change's direction, and not its size. The other quantities are unchecked. No measured shift was compared for Pb. No measured shift was compared for Zr.", "limits": "There is no silicon channel, gate metal or fixed charge, and the layer was put at the interface by hand. The potentials have no explicit long-range electrostatics. PET-MAD's energies favour large dipoles more than r²SCAN's do, so it probably exaggerates differences between layers. The slab's free faces can set its gap. The melt's height is fixed by an assumed volume for each oxide, which the added thickness mostly repeats.", "note": "This is one small glass. Its step scatters from glass to glass by 0.6 to 1.2 V, depending on the layer, so only the mean of many is a prediction. A state's shares are as the DFT code divides it among the atoms, and another division would give other shares.", "zero_of_the_shifts": "The blank only adds HfO₂ to HfO₂, which should shift nothing, yet its vacuum step lies 0.26 ± 0.05 V from that of the stack with no layer, for an unknown cause. So the zero of these shifts is unsure by about that much, and those from the blank were mostly more negative than the measured ones. This layer's mean shift is negative from the blank and positive from the stack with no layer, so the calculation doesn't show which way it moves a threshold.", "threshold_shift_of_all_cells_V": {"mean": -0.246, "standard_error": 0.059, "cells": 128, "mean_from_the_stack_with_no_layer": 0.019}, "r2SCAN": {"vacuum_step_hafnia_less_silica_eV": -1.343, "slab_gap_eV": 4.141, "highest_filled_state_shares": {"Si": 0.0, "O": 0.96, "Hf": 0.04, "Zr": 0.0, "Pb": 0.0}, "lowest_empty_state_shares": {"Si": 0.01, "O": 0.37, "Hf": 0.09, "Zr": 0.4, "Pb": 0.14}, "threshold_shift_V": -0.435, "largest_force_left_eV_per_angstrom": 0.109, "dopants": {"Pb": {"effective_coordination_number": 3.56, "oxygen_bond_angstrom": 2.359, "share_of_its_oxygens_on_Si": 0.25, "share_of_its_oxygens_on_Hf": 0.62}, "Zr": {"effective_coordination_number": 5.29, "oxygen_bond_angstrom": 2.074, "share_of_its_oxygens_on_Si": 0.26, "share_of_its_oxygens_on_Hf": 0.67}}, "Si_O_Si_bridges": 42, "oxygens_on_one_Si": 12, "O_O_bonds": 0}, "structure_from_the_learned_potentials": {"cell_angstrom": [10.5, 10.5, 29.0], "elements": "Si O O Si O O O O O O O O O O Si O O O O Si O Si O Si O O O Si O O Si O Si Si O O O O O Si O O Si Si Si Si Si O O O O O O Si Si O O O Si Si Si Si O O O O O O Si Si O O O O O Hf O O Hf Hf O O O Hf Hf O Hf O Hf O O Hf O O O O O O O O O O Hf Hf O Hf O Hf Hf Hf O O Hf O O O O O O O O Hf O O O O O O Hf O O Hf O Hf Hf O Hf O Hf Hf Hf O O O O Zr Zr O O O Pb Pb O O O Zr Zr O O Zr O O O Zr O O", "tags": "0110000011001011011111110101001001100110111010111110011011000011000001101222211212122212221112222212212111211111211122111211212112221111222121221111111111111111111111", "positions_angstrom": [[5.218, 5.362, 7.886], [7.133, 9.298, 11.469], [9.381, 5.883, 9.947], [4.324, 3.213, 5.997], [1.137, 1.319, 5.813], [6.629, 0.207, 6.015], [0.399, 10.289, 7.967], [4.559, 6.758, 7.327], [1.776, 5.382, 9.078], [2.462, 3.108, 10.305], [2.836, 3.386, 5.355], [2.194, 7.564, 6.543], [0.963, 8.012, 9.709], [7.838, 1.337, 8.132], [1.594, 3.733, 9.085], [3.167, 6.802, 10.698], [4.456, 1.588, 6.126], [9.172, 9.233, 9.802], [7.407, 4.862, 11.525], [0.921, 2.02, 13.157], [5.64, 5.389, 9.428], [4.162, 10.039, 9.316], [3.162, 0.693, 9.849], [6.812, 2.21, 14.198], [0.028, 6.51, 5.394], [9.38, 10.407, 12.168], [10.154, 7.907, 7.548], [1.632, 6.597, 10.201], [5.563, 3.87, 5.121], [4.366, 4.037, 7.419], [8.836, 1.43, 12.039], [4.326, 9.26, 6.174], [7.028, 4.199, 5.823], [9.391, 4.665, 8.918], [0.883, 5.978, 11.589], [3.38, 8.829, 8.539], [7.637, 2.713, 6.031], [4.779, 9.473, 10.695], [9.932, 2.473, 12.665], [1.472, 2.885, 6.091], [4.765, 4.7, 11.606], [10.448, 3.543, 16.185], [5.652, 8.833, 11.896], [0.607, 7.782, 6.224], [4.193, 6.21, 11.821], [0.201, 0.11, 6.346], [8.724, 9.141, 11.371], [6.189, 2.826, 10.135], [8.558, 1.708, 10.502], [0.696, 1.294, 14.58], [5.46, 7.22, 11.867], [1.792, 2.91, 7.683], [9.182, 0.542, 6.034], [6.081, 4.404, 10.678], [7.592, 2.344, 9.39], [9.522, 5.233, 7.444], [9.077, 7.761, 12.121], [0.012, 3.58, 9.391], [10.381, 8.952, 8.78], [7.81, 1.194, 6.531], [5.103, 0.162, 6.567], [3.623, 8.076, 7.113], [8.05, 3.803, 8.92], [7.937, 2.704, 15.231], [5.194, 0.178, 8.175], [0.514, 9.245, 5.51], [6.644, 5.122, 7.118], [0.252, 3.848, 5.618], [9.777, 5.136, 5.857], [2.891, 1.715, 11.077], [3.332, 6.115, 13.197], [8.309, 4.967, 5.135], [3.614, 10.179, 20.236], [5.402, 8.546, 22.054], [5.404, 5.827, 21.87], [1.906, 7.081, 23.452], [1.905, 5.828, 21.87], [10.444, 7.092, 19.897], [8.845, 5.799, 19.722], [5.4, 1.826, 23.443], [7.048, 9.73, 20.192], [3.65, 0.533, 23.808], [7.227, 1.761, 19.716], [7.151, 9.663, 22.34], [0.153, 4.418, 22.358], [1.9, 3.301, 22.061], [3.487, 3.655, 17.972], [7.149, 2.973, 23.878], [8.899, 1.826, 23.446], [8.902, 3.304, 22.065], [7.473, 1.622, 12.865], [9.127, 5.84, 11.904], [0.17, 4.549, 20.164], [7.151, 8.227, 23.874], [1.896, 0.577, 21.857], [8.906, 5.832, 21.876], [8.899, 0.579, 21.857], [1.904, 8.548, 22.054], [8.859, 9.378, 18.216], [0.15, 2.972, 23.879], [5.4, 0.575, 21.856], [3.443, 0.432, 15.027], [3.652, 4.416, 22.35], [1.72, 5.932, 19.808], [9.336, 5.003, 17.926], [6.356, 8.675, 18.602], [3.654, 8.229, 23.873], [0.333, 8.66, 18.662], [9.54, 1.741, 15.811], [0.129, 3.304, 18.372], [9.141, 10.247, 15.447], [3.581, 4.95, 20.064], [5.403, 7.079, 23.453], [6.624, 8.681, 16.465], [0.078, 1.886, 19.885], [1.739, 4.909, 18.038], [7.149, 0.531, 23.813], [3.656, 5.784, 23.825], [4.919, 7.44, 19.052], [10.437, 7.597, 16.883], [3.862, 2.163, 19.409], [3.653, 9.664, 22.336], [7.246, 4.695, 20.312], [4.014, 5.595, 16.836], [7.153, 5.784, 23.83], [1.422, 6.073, 15.306], [8.903, 8.55, 22.062], [0.17, 9.889, 20.228], [8.864, 0.709, 19.64], [5.403, 3.3, 22.058], [0.16, 5.785, 23.833], [1.899, 1.826, 23.445], [5.419, 10.388, 18.042], [5.547, 5.658, 19.675], [5.39, 0.919, 19.747], [3.631, 8.404, 15.944], [0.154, 9.666, 22.338], [0.148, 0.531, 23.813], [8.905, 7.083, 23.458], [8.642, 8.58, 16.302], [7.152, 4.418, 22.355], [8.418, 6.706, 15.506], [3.65, 2.973, 23.874], [0.157, 8.229, 23.872], [1.569, 1.191, 11.937], [2.661, 6.878, 16.768], [1.547, 5.273, 13.449], [3.919, 3.116, 16.103], [5.722, 3.384, 13.996], [5.851, 1.08, 14.872], [6.012, 4.812, 16.126], [1.595, 9.826, 15.51], [1.846, 2.339, 18.053], [5.491, 4.212, 18.295], [2.128, 7.52, 18.632], [5.098, 9.683, 15.351], [2.021, 0.841, 19.584], [1.515, 10.15, 17.94], [9.991, 5.251, 13.708], [4.005, 2.233, 14.291], [9.33, 1.712, 17.763], [1.952, 3.273, 13.528], [3.982, 1.876, 12.245], [9.959, 5.6, 15.978], [7.406, 6.894, 18.924], [5.339, 9.23, 13.444]]}, "structure_after_r2SCAN": {"cell_angstrom": [10.5, 10.5, 29.0], "elements": "Si O O Si O O O O O O O O O O Si O O O O Si O Si O Si O O O Si O O Si O Si Si O O O O O Si O O Si Si Si Si Si O O O O O O Si Si O O O Si Si Si Si O O O O O O Si Si O O O O O Hf O O Hf Hf O O O Hf Hf O Hf O Hf O O Hf O O O O O O O O O O Hf Hf O Hf O Hf Hf Hf O O Hf O O O O O O O O Hf O O O O O O Hf O O Hf O Hf Hf O Hf O Hf Hf Hf O O O O Zr Zr O O O Pb Pb O O O Zr Zr O O Zr O O O Zr O O", "tags": "0110000011001011011111110101001001100110111010111110011011000011000001101222211212122212221112222212212111211111211122111211212112221111222121221111111111111111111111", "positions_angstrom": [[5.218, 5.362, 7.886], [7.044, 9.297, 11.336], [9.264, 5.916, 9.904], [4.324, 3.213, 5.997], [1.137, 1.319, 5.813], [6.629, 0.207, 6.015], [0.399, 10.289, 7.967], [4.559, 6.758, 7.327], [1.728, 5.438, 8.998], [2.436, 3.183, 10.237], [2.836, 3.386, 5.355], [2.194, 7.564, 6.543], [0.964, 8.06, 9.698], [7.838, 1.337, 8.132], [1.549, 3.792, 9.035], [3.135, 6.827, 10.645], [4.456, 1.588, 6.126], [9.147, 9.23, 9.768], [7.317, 4.834, 11.517], [0.772, 2.037, 12.97], [5.632, 5.421, 9.42], [4.115, 10.073, 9.288], [3.05, 0.725, 9.686], [6.602, 2.311, 14.054], [0.028, 6.51, 5.394], [9.251, 10.411, 12.136], [10.154, 7.907, 7.548], [1.608, 6.63, 10.141], [5.563, 3.87, 5.121], [4.366, 4.037, 7.419], [8.653, 1.406, 12.007], [4.326, 9.26, 6.174], [7.028, 4.199, 5.823], [9.332, 4.676, 8.908], [0.814, 6.021, 11.484], [3.38, 8.829, 8.539], [7.637, 2.713, 6.031], [4.66, 9.569, 10.715], [9.721, 2.46, 12.672], [1.472, 2.885, 6.091], [4.681, 4.739, 11.553], [10.287, 3.596, 15.856], [5.572, 8.916, 11.883], [0.607, 7.782, 6.224], [4.143, 6.257, 11.788], [0.201, 0.11, 6.346], [8.634, 9.147, 11.312], [6.104, 2.839, 10.08], [8.472, 1.724, 10.474], [0.614, 1.311, 14.4], [5.381, 7.293, 11.878], [1.792, 2.91, 7.683], [9.182, 0.542, 6.034], [6.0, 4.402, 10.656], [7.52, 2.356, 9.359], [9.522, 5.233, 7.444], [8.993, 7.788, 12.089], [-0.022, 3.626, 9.396], [10.381, 8.952, 8.78], [7.81, 1.194, 6.531], [5.103, 0.162, 6.567], [3.623, 8.076, 7.113], [8.002, 3.806, 8.899], [7.75, 2.904, 14.998], [5.194, 0.178, 8.175], [0.514, 9.245, 5.51], [6.644, 5.122, 7.118], [0.252, 3.848, 5.618], [9.777, 5.136, 5.857], [2.755, 1.728, 10.918], [3.272, 6.142, 13.154], [8.309, 4.967, 5.135], [3.325, 10.256, 19.817], [5.1, 8.646, 21.651], [5.101, 5.927, 21.467], [1.603, 7.181, 23.048], [1.602, 5.928, 21.467], [10.12, 7.174, 19.497], [8.554, 5.848, 19.328], [5.098, 1.926, 23.04], [6.756, 9.81, 19.789], [3.348, 0.633, 23.405], [6.914, 1.814, 19.258], [6.849, 9.764, 21.937], [-0.15, 4.519, 21.954], [1.597, 3.401, 21.658], [3.211, 3.784, 17.644], [6.847, 3.073, 23.474], [8.597, 1.926, 23.042], [8.6, 3.404, 21.661], [7.26, 1.586, 12.777], [8.998, 5.869, 11.843], [-0.137, 4.64, 19.784], [6.849, 8.328, 23.47], [1.593, 0.678, 21.453], [8.604, 5.932, 21.473], [8.597, 0.679, 21.454], [1.602, 8.648, 21.65], [8.572, 9.439, 17.823], [-0.152, 3.073, 23.476], [5.098, 0.675, 21.452], [3.243, 0.506, 14.861], [3.35, 4.516, 21.947], [1.404, 6.033, 19.43], [9.036, 5.044, 17.54], [6.157, 8.692, 18.227], [3.352, 8.33, 23.469], [0.036, 8.75, 18.289], [9.344, 1.839, 15.45], [-0.153, 3.378, 18.011], [8.868, 10.363, 15.085], [3.286, 5.025, 19.654], [5.101, 7.18, 23.049], [6.444, 8.619, 16.152], [-0.241, 1.982, 19.526], [1.428, 5.038, 17.669], [6.847, 0.631, 23.409], [3.353, 5.884, 23.422], [4.674, 7.55, 18.738], [10.183, 7.681, 16.53], [3.632, 2.221, 18.997], [3.351, 9.764, 21.933], [6.948, 4.775, 19.922], [3.781, 5.734, 16.639], [6.851, 5.885, 23.427], [1.232, 6.182, 15.052], [8.601, 8.651, 21.659], [-0.113, 9.992, 19.832], [8.571, 0.795, 19.228], [5.1, 3.4, 21.655], [-0.142, 5.885, 23.43], [1.597, 1.926, 23.041], [5.152, 10.393, 17.543], [5.259, 5.726, 19.27], [5.102, 0.944, 19.312], [3.452, 8.49, 15.71], [-0.148, 9.766, 21.935], [-0.155, 0.631, 23.41], [8.603, 7.183, 23.055], [8.428, 8.648, 15.874], [6.85, 4.518, 21.952], [8.259, 6.774, 15.046], [3.348, 3.074, 23.47], [-0.145, 8.329, 23.469], [1.362, 1.244, 11.698], [2.438, 7.018, 16.503], [1.481, 5.287, 13.286], [3.547, 3.318, 15.758], [5.507, 3.454, 13.772], [5.655, 1.245, 14.828], [5.77, 5.015, 15.771], [1.406, 9.82, 15.134], [1.583, 2.457, 17.76], [5.253, 4.26, 17.907], [1.852, 7.656, 18.348], [4.92, 9.853, 15.332], [1.726, 0.92, 19.196], [1.211, 10.243, 17.532], [9.913, 5.173, 13.52], [3.801, 2.282, 14.086], [9.086, 1.76, 17.38], [1.81, 3.277, 13.286], [3.834, 1.813, 12.09], [9.756, 5.663, 15.652], [7.13, 6.911, 18.475], [5.306, 9.384, 13.402]]}, "run_times": ["melt and quench of 2 cells with the learned potential PET-MAD, 64 runs (166 atoms): 2,293 to 5,320 s each on 4 vCPUs (AMD EPYC, Intel Xeon).", "r²SCAN relaxation, 128 runs (166 atoms): 128 to 1,080 s each on 16 vCPUs (AMD EPYC, Intel Xeon).", "HSE06 single point, 4 runs (166 atoms): 468 to 737 s each on 16 vCPUs (AMD EPYC, Intel Xeon)."]}